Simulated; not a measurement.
{"property": "binding of a point defect to a dislocation", "host": "SiC", "host_structure": "zinc-blende", "dislocation": "90° Shockley partial", "burgers_vector": "1/6⟨112⟩, 1.78 Å long", "line": "⟨110⟩", "glide_plane": "{111}", "core": "Si core", "form": "glide set, with the double-period reconstruction", "defect": "P in place of C", "series": ["Substitutes for C, and its vacancy, at the 90° Shockley partial (Si core; double period) in 3C-SiC, by defect", "P in place of C at the dislocations of 3C-SiC, by dislocation"], "definition": "The defect's energy in the perfect crystal less that at its best place found at the core, each over the same cell without it, so that a positive value means attraction. The defect is defined by the atoms added and removed, and may take any shape. The main value has the Fermi level at the middle of each method's own gap, and on each side the charge that HSE06 makes stable there, among those found. The cores' own bands keep their filling.", "cell": "A periodic cell of 576 atoms, 12.3 Å long along the line, has two straight dislocations of opposite sign, joined by a ribbon of intrinsic stacking fault. Each lies 15 Å from the nearest other, and the cell was strained to cancel its mean stress, except along the line. The two cores are chemically unlike. One dislocation takes the defect.", "method": "Plane-wave PAW DFT in our DFT code, at 0 K, with no vibrations or spin–orbit coupling. Every run has a cutoff of 330 eV (the middle of its fade, and below the program's default for many elements) and Gaussian smearing of 0.01 eV. r²SCAN relaxed the structures, at its own lattice. The values in HSE06 and a dielectric-dependent r²SCAN hybrid (15.3% exact exchange, which is 1/ε∞ in r²SCAN) are single points on those. Each supercell's energy follows our DFT code's search for lower electronic states, magnetic ones included. The reference is a perfect supercell of 576 atoms with the same length along the line. Forces are under 0.02 eV/Å, at the k-point (¼, ¼, ¼). Charged cells have Kumagai and Oba's correction, with r²SCAN's static permittivity (a mean of 9.8), and the two cells are aligned by the potential at the atoms farthest from the cores. A charge counts only where our own test finds its carriers bound to the defect, and not spread through the cell or along a core. A carrier that only a hybrid's own relaxation would trap is missed.", "search": "At the core the learned potential PET-MAD made 66 relaxations, from unlike sites and from random leaps. At each charge of the main search another learned potential relaxed 46 starts. DFT relaxed 14 structures: the lowest of those and some sites picked for their strain or bonding, and at other charges its own lowest and some with a bond opened. The perfect crystal was searched likewise, with 3 in DFT.", "known_errors": "This kind of calculation missed its small check against measurements. In Si, r²SCAN binds neutral O 44% and neutral B 90% more strongly than measured, and neutral Au 53% more weakly, though measurements average over sites. A weaker check of sites, mostly against images of nitride alloys, passed with 9 of 10: in eight cases in GaN, AlN and diamond (four from one experiment) r²SCAN puts the solute on the observed side of the core, as its size alone would, and in GaN it picks the dislocation that gathers more Al, but not the one that gathers more Mg. Binding energies in other hosts, and the charge levels, are unchecked. In 15 repeats, a cell with 1.8 times the atoms changed r²SCAN's binding by 0.025 eV (3%) on average, and by up to 0.08 eV (20%) for a charged dopant in GaAs. In 5, a longer line changed it by 0.016 eV (1%) on average. In 29 random cases, two searches from different seeds, one twice as wide and neither with exchanges of atoms, gave main values within 0.05 eV in 25. For a vacancy and an interstitial in SiC they differed by 0.6 and 0.7 eV (19 and 66%). In 6 cases the energy at some charge differed by over 0.1 eV, so the other charges and the levels are less sure. On 67 bindings in 14 semiconductors, r²SCAN in VASP differed by 0.024 eV (2%) on average, and at most by 0.18 eV (43%), for Cu in InP. That leaves out five in which VASP ended in another spin state, and those in which it gave no value. In 58 tests of r²SCAN, PBEsol and RPBE on small cells, these settings gave forces within 0.5% of those at 600 eV with the default cores.", "charge": {"at_the_core": 1, "in_the_perfect_crystal": 1}, "binding_energy_eV": {"r²SCAN": 1.6, "HSE06": 1.58, "dielectric-dependent r²SCAN hybrid": 1.64}, "agreement": "All find attraction. They span 0.06 eV, or 4% of their mean size.", "by_charge": {"+2": {"r²SCAN at the core": "4 Si at 2.18–2.27 Å, 1.0 μB, but not stable while the clean core is neutral, so the core itself may hold these carriers", "r²SCAN in the perfect crystal": "not calculated"}, "+1": {"r²SCAN at the core": "4 Si at 2.18–2.27 Å, 0.0 μB", "r²SCAN in the perfect crystal": "4 Si at 2.15 Å, 0.0 μB", "binding_eV": {"r²SCAN": 1.6, "HSE06": 1.58}}, "0": {"r²SCAN at the core": "leaves electrons in a band", "r²SCAN in the perfect crystal": "leaves electrons in a band"}, "−1": {"r²SCAN at the core": "leaves electrons in a band", "r²SCAN in the perfect crystal": "leaves electrons in a band"}}, "charge_levels": {"about": "Transitions between the charges that count, in eV above the perfect crystal's valence edge, so with no shallow, hydrogen-like ones. HSE06 has only the charges that r²SCAN makes stable in or near its gap, at the core or in the crystal. The core's are given only within the window in which the clean core stays neutral, as judged by the clean array's bands and by opening a bond to trap two carriers.", "r²SCAN": {"crystal's_gap": 1.72, "in_the_perfect_crystal": "none found", "window": [0.52, 1.72], "at_the_core": "none found", "binding_eV_with_the_Fermi_level_at_the_window's_ends": [1.6, 1.6]}, "HSE06": {"crystal's_gap": 2.23, "in_the_perfect_crystal": "none found", "window": [0.64, 2.23], "at_the_core": "none found", "binding_eV_with_the_Fermi_level_at_the_window's_ends": [1.58, 1.58]}}, "by_place": {"about": "r²SCAN's binding at each unlike place that it relaxed, with the charge +1 there and in the perfect crystal.", "columns": ["x from the core's middle (Å)", "y", "the clean site's volume (% over the crystal's)", "nearest atoms", "binding (eV)"], "rows": [[-2.0, -2.3, 11.9, "4 Si at 2.18–2.27 Å", 1.6], [0.7, -2.4, 7.6, "4 Si at 2.15–2.26 Å", 1.27], [0.7, -2.4, 7.4, "4 Si at 2.16–2.23 Å", 1.07], [0.3, 0.0, 0.9, "4 Si at 2.11–2.18 Å", 0.35], [-8.4, -7.6, 0.3, "4 Si at 2.15 Å", 0.04, "between the dislocations"], [2.3, 2.6, -4.4, "4 Si at 2.11–2.13 Å", -0.55]]}, "structures_in_r²SCAN": {"about": "Of the main states. Atoms are given in Å from the guest, with z along the line, and at the core y normal to {111}. The crystal's nearest neighbours are 1.89 Å apart. A Löwdin charge depends on its basis, and suits only a comparison of the two places.", "clean_core": {"period_ang": 6.16, "in_6.16_ang_of_line": {"rings_of_3_4_5_or_7_atoms": {"5": 4, "7": 8}, "atoms_without_their_four_usual_neighbours": {"Si bonded to 3 C and 1 Si": 4}}, "shortest_and_longest_bonds_ang": {"Si–C": [1.84, 2.04], "Si–Si": [2.34, 2.34]}, "least_and_greatest_bond_angle_deg": [94, 134]}, "at_the_core": {"ang_from_the_core's_middle": 3.1, "side": "away from the extra half-plane (stretched)", "clean_site's_Voronoi_volume_percent_over_the_crystal's": 11.9, "clean_site's_neighbours": {"Si": 4}, "electron's_potential_energy_at_the_clean_site_over_the_far_atoms'_eV": -0.61, "nearest_atoms": "4 Si at 2.18–2.27 Å", "ang_off_its_site": 0.07, "host_atoms_that_moved_over_0.3_bonds": 0, "Lowdin_charge_e": -0.15, "moment_added_to_the_cell_muB": 0.0, "charge_correction_eV": 0.09, "atoms": ["P 0.00 0.00 0.00", "Si -1.23 0.54 -1.72", "Si -1.27 0.55 1.72", "Si -0.04 -2.24 0.00", "Si 2.19 0.59 -0.08", "C -0.18 -0.19 3.11", "C -0.18 -0.19 -3.14", "C 2.76 -0.11 1.55", "C -1.41 2.40 -1.52", "Si -0.70 3.11 0.11", "C 2.77 -0.11 -1.68", "C 0.87 -2.72 1.56", "C 0.86 -2.72 -1.57", "C -1.57 2.38 1.62", "C -1.87 -2.73 0.00", "C -2.93 -0.20 -1.57", "C -2.95 -0.22 1.55"]}, "in_the_perfect_crystal": {"nearest_atoms": "4 Si at 2.15 Å", "ang_off_its_site": 0.0, "host_atoms_that_moved_over_0.3_bonds": 0, "Lowdin_charge_e": -0.09, "moment_added_to_the_cell_muB": 0.0, "charge_correction_eV": 0.09, "atoms": ["P 0.00 0.00 0.00", "Si -1.02 0.72 -1.75", "Si -1.02 0.72 1.75", "Si 2.02 0.72 0.00", "Si 0.00 -2.15 0.00", "C 0.00 0.00 3.13", "C 0.00 0.00 -3.13", "C 0.91 -2.56 1.57", "C 2.72 0.00 -1.57", "C 2.72 0.00 1.57", "C 0.91 -2.56 -1.57", "C -1.81 -2.56 0.00", "C 1.81 2.56 0.00", "C -0.91 2.56 1.57", "C -2.72 0.00 -1.57", "C -0.91 2.56 -1.57", "C -2.72 0.00 1.57"]}}, "run_times": ["r²SCAN relaxation of the host alone in the dipole's cell, with a search for lower electronic states, in our DFT code (576 atoms): 19 s on one H100.", "a search of a defect's sites and shapes, with the learned potential PET-MAD, 2 runs (576 atoms): 256 to 305 s each on 16 vCPUs (AMD EPYC).", "r²SCAN relaxation of the defect in the dipole's cell, with a search for lower electronic states, in our DFT code, 14 runs (576 atoms): 19 to 61 s each on one H100.", "relaxations with a learned potential, and not DFT, 7 runs (576 atoms): 6 to 10 s each on one shared H100.", "HSE06 single point of the defect in the dipole's cell, with a search for lower electronic states, in our DFT code, 2 runs (576 atoms): 32 to 36 s each on one H100.", "HSE06 single point of the host alone in the dipole's cell, with a search for lower electronic states, in our DFT code (576 atoms): 29 s on one H100.", "r²SCAN relaxation of carriers that the clean core traps, in the dipole's cell, with a search for lower electronic states, in our DFT code, 2 runs (576 atoms): 20 to 21 s each on one H100.", "HSE06 single point of carriers that the clean core traps, in the dipole's cell, with a search for lower electronic states, in our DFT code (576 atoms): 29 s on one H100.", "dielectric-dependent r²SCAN hybrid single point of the defect in the dipole's cell, with a search for lower electronic states, in our DFT code (576 atoms): 40 s on one H100.", "dielectric-dependent r²SCAN hybrid single point of the host alone in the dipole's cell, with a search for lower electronic states, in our DFT code (576 atoms): 43 s on one H100.", "r²SCAN relaxation of the host alone in the perfect supercell, with a search for lower electronic states, in our DFT code (576 atoms): 245 s on 16 vCPUs (AMD EPYC).", "r²SCAN relaxation of the defect in the perfect supercell, with a search for lower electronic states, in our DFT code, 3 runs (576 atoms): 18 to 44 s each on one H100.", "HSE06 single point of the defect in the perfect supercell, with a search for lower electronic states, in our DFT code (576 atoms): 37 s on one H100.", "HSE06 single point of the host alone in the perfect supercell, with a search for lower electronic states, in our DFT code (576 atoms): 29 s on one H200.", "dielectric-dependent r²SCAN hybrid single point of the defect in the perfect supercell, with a search for lower electronic states, in our DFT code (576 atoms): 39 s on one H100.", "dielectric-dependent r²SCAN hybrid single point of the host alone in the perfect supercell, with a search for lower electronic states, in our DFT code (576 atoms): 36 s on one H200."]}